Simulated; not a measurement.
{"formula": "Tl2S", "space_group": "R3", "property": "the band gap in the modified Becke–Johnson potential, a semilocal stand-in for a hybrid", "method": {"name": "the mBJ potential, starting from the crystal as relaxed in r²SCAN+rVV10", "program": "VASP 6.6.1", "run_in": "mBJ", "in_general": "Tran and Blaha's potential (2009) is made for gaps. It is self-consistent on the ground state's structure and magnetic order, without spin–orbit coupling. In our tests against measured gaps, it erred by 0.2 eV without bias for 29 common s–p semiconductors, where r²SCAN was 0.55 too low. mBJ averaged 0.7 too low for wide-gap insulators, 0.4 for empty d shells and 1.3 for copper(I). Open d shells can be far off. VASP gives the potential and its levels, and our own scripts find the band edges.", "caveats": ["The authors of mBJ fitted its two parameters to the measured band gaps of 23 solids, and this crystal may have been among them."]}, "values": {"band_gap_in_mBJ_in_eV": 1.37, "excess_of_the_least_direct_gap_over_the_band_gap_in_mBJ_in_eV": 0.18}, "structure": {"cell": {"a": 12.185, "c": 18.175}, "sites": [["Tl", "9b", 0.0758, 0.8754, 0], ["Tl", "9b", 0.0918, 0.5611, 0.9788], ["Tl", "9b", 0.0926, 0.5666, 0.3093], ["Tl", "9b", 0.197, 0.4231, 0.8488], ["Tl", "9b", 0.202, 0.0775, 0.8268], ["Tl", "9b", 0.2041, 0.0809, 0.4933], ["S", "3a", 0, 0, 0.1147], ["S", "3a", 0, 0, 0.3818], ["S", "3a", 0, 0, 0.7142], ["S", "9b", 0.0021, 0.6601, 0.1021], ["S", "9b", 0.0074, 0.3413, 0.7239]], "relaxed_in": "r²SCAN+rVV10", "starting_structure": "a measured one from the Crystallography Open Database"}, "notes_on_the_results": {"notes": ["Band gap in mBJ, by VASP, on the structure that r²SCAN+rVV10 gave: 1.37 eV, indirect, from Γ to the zone-boundary point k = (0, 0.5, 1). The least direct gap is 1.55 eV, at a point near k = (0.12, 0.16, 0.3). Here k is in the reciprocal axes of the conventional cell.", "The potential's strength c, which follows from the cell's mean of |∇ρ|/ρ, is 1.26. Becke and Johnson's own potential has c = 1.", "Band gap in r²SCAN+rVV10 itself, by our DFT code in the ground state: 1.16 eV, indirect, from Γ to a point near k = (0.15, 0.26, 0.78)."]}, "run_times": {"this_calculation": ["VASP, mBJ ground state and band-edge search (27 atoms, 3×3×3 k-mesh): 66 min on 16 vCPUs (AMD EPYC)."]}}